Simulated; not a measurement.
{"formula": "NiRhF6", "space_group": "R-3", "property": "surface energy and band edges", "of": {"face": "(0 0 0 1)", "terminations": ["Ni, with 3 F at 1.12 Å beneath it as cut", "3 F, with Rh at 1.13 Å beneath it as cut"]}, "method": {"name": "r²SCAN on a slab, with HSE06 for the band edges that are marked so", "program": "dft", "known_error": "Magnets with a gap are untested, and on ten faces of other crystals ionisation energies were on average 0.8 eV too low in r²SCAN and 0.4 eV off in HSE06, and up to 1.7 and 1.1 too low."}, "notes": ["The slab was started in the crystal's magnetic order, and no other was tried at the face.", "The band edges given are the crystal's own.", "The surface stress is rough: in our test on one face of a metal, it went from 0.8 to 1.9 N/m with the mesh and the thickness.", "The moments are sizes, for each element's outermost atoms, however deep those lie. Each is within a sphere whose radius is about 0.4 of its atom's shortest bond, so a change in that bond at the face changes the value by that alone.", "The cut breaks 14.3 Ni–F (1.96 Å) bonds per nm², for the two new faces together.", "The slab's two sides differ, so its energy and stress are their means, and any pair of numbers is in the order of the terminations.", "The slab's atoms weren't shaken in DFT, so any distortion that orders the orbitals at the face may have been missed. In our tests with a U on six faces whose ions have a choice of orbitals, shaking lowered two surface energies, by 12 and 23%.", "The slab is bare and stoichiometric. A learned potential (PET-OMat) chose its cut and starting positions, from which r²SCAN relaxed it, with its middle held. A reconstruction may have been missed.", "The remaining notes are on the crystal's structure and ground state.", "r²SCAN can choose the wrong magnetic order, or give one to a crystal that really has none."], "caution": "Some of these results are doubtful; see the notes after them.", "values": {"mean_surface_energy_J_per_m2": 0.74, "ionisation_energy_eV": [8.55, 9.08], "electron_affinity_eV": [8.31, 8.84], "ionisation_energy_hse06_eV": [11.31, 10.29], "electron_affinity_hse06_eV": [9.35, 8.33], "work_function_eV": [8.4, 8.93], "mean_tensile_surface_stress_averaged_over_directions_N_per_m": -1.7, "outer_atoms_move_out_from_slab_middle_A": [{"Ni": -2.09}, {"F": -0.07}], "moment_within_spheres_of_topmost_atoms_μB": [{"Ni": 1.71, "Rh": 0.06}, {"Ni": 1.79, "Rh": 0.92}], "their_moment_within_spheres_in_the_crystal_μB": [{"Ni": 1.77, "Rh": 0.55}, {"Ni": 1.77, "Rh": 0.55}]}, "structure": {"cell": {"a": 4.917, "c": 13.47}, "sites": [["Ni", "3a", 0, 0, 0], ["Rh", "3b", 0, 0, 0.5], ["F", "18f", 0.0066, 0.3579, 0.2503]], "relaxed_in": "r²SCAN", "starting_structure": "a calculated one from the Materials Project", "slab": {"atoms": 40, "thickness_A": 22.5, "surface_cell": {"a": 4.92, "b": 4.92, "gamma": 120.0}}}, "ground_state": {"method": "r²SCAN", "program": "dft", "energy_above_hull_meV_per_atom": 0, "magnetic_order": "ferromagnetic"}, "notes_on_the_results": {"notes": ["Relaxing forms new Ni–F bonds of 2.04 Å in place of severed ones.", "It moves Ni atoms by up to 2.1 Å, so the values are of a face that has rearranged, and may no longer end as it was cut.", "The slab has no gap. That may be because its faces have states of their own or charge passes between them, but also because its d or f electrons have filled other orbitals than in the crystal, so all its values are doubtful.", "HSE06 was run on a mesh that is coarse for a slab with no gap, so its band edges are less sure.", "HSE06 changes the step in potential across the face by 1.4 eV, far more than usual, so its band edges are less sure.", "In r²SCAN+U (U = 2.4 eV on Ni) the crystal has a gap of 0.46 eV. Here it's relaxed and cut without the U, which our slabs keep only for closed shells, or for magnets with a clear gap. The slab's d or f electrons may still have settled in other orbitals than the crystal's, which isn't checked directly.", "Another cut of this face gives 0.61 J/m².", "The remaining notes are on the crystal's structure and ground state.", "Without a U, the gap in r²SCAN of a compound with moments on an open d shell can be several times too narrow.", "The ground state leaves out spin–orbit coupling, which is strong on Rh, and can change or remove the moments, and with them the order and any gap."]}, "run_times": {"this_property": ["The learned potential PET-OMat, first guess at the structure, which DFT may not use (8 atoms): 8 s on 4 vCPUs (Intel Xeon).", "The learned potential PET-OMat, screening and relaxations of candidate slabs, 3 runs (at most 96 atoms): from 69 s (1 face) to 5.6 min (14 faces) on 16 vCPUs (Intel Xeon), summing to 8.5 min.", "r²SCAN relaxation in a fixed cell, 10 runs (spin-polarised, cell with vacuum): from 27 s (24 atoms, 25 k-points, 6 steps) to 4.5 min (80 atoms, 40 k-points, 4 steps) on 16 vCPUs (AMD EPYC), summing to 17 min.", "r²SCAN single point, 15 runs (spin-polarised): from 17 s (24 atoms, 25 k-points, cell with vacuum) to 6.9 min (80 atoms, 77 k-points, cell with vacuum) on 16 vCPUs (AMD EPYC), summing to 28 min.", "r²SCAN single point, 2 runs (8 atoms, spin-polarised): 26 s (288 k-points) and 43 s (360 k-points) on 4 vCPUs (AMD EPYC).", "r²SCAN single point with band energies, 2 runs (spin-polarised, cell with vacuum): 94 s (40 atoms, 36 k-points, bands at 38 k-points) and 9.6 min (80 atoms, 77 k-points, bands at 29 k-points) on 16 vCPUs (AMD EPYC).", "r²SCAN single point with band energies, 2 runs (8 atoms, bands at 1 k-point, spin-polarised): 8 s (98 k-points) and 12 s (6×6×6 k-mesh) on 4 vCPUs (AMD EPYC).", "HSE06 single point with band energies (8 atoms, 98 k-points, bands at 5 k-points, spin-polarised): 21 s on 16 vCPUs (AMD EPYC).", "HSE06 single point, 2 runs (24 atoms, spin-polarised, cell with vacuum): 30 min (16 k-points) and 2.1 h (25 k-points) on 16 vCPUs (AMD EPYC).", "HSE06 single point, unfinished (48 atoms, 15 k-points, spin-polarised, cell with vacuum): 5.4 h on 16 vCPUs (AMD EPYC).", "Together these used 146 vCPU-hours.", "These runs were for 4 cuts of its faces together."]}}